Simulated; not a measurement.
{"formula": "YScRu", "space_group": "P-62m", "property": "electric field gradients and quadrupole couplings", "method": {"name": "r²SCAN", "program": "dft", "known_error": "In our tests on 74 crystals, 83 quadrupole couplings of various elements lay typically 10% from the measured ones, and within 25% four times in five, though small ones can be far off."}, "notes": ["The gradients are for atoms at rest. Vzz is the tensor's principal value of largest size. A coupling is the size of eQVzz/h, for the isotope's tabulated quadrupole moment Q (Stone, IAEA, INDC(NDS)-0833, 2021). A site's number counts its element's sites in the structure's order."], "caution": "Some of these results are doubtful; see the notes after them.", "values": {"sites": {"Y": {"Vzz_1e21_V_per_m2": -3.0, "asymmetry": 0.61}, "Sc": {"Vzz_1e21_V_per_m2": -1.18, "asymmetry": 0.15, "Vzz_axis": "at right angles to c", "isotope": "45Sc", "quadrupole_coupling_size_MHz": 6.29, "highest_NQR_line_MHz": 1.34}, "Ru1": {"Vzz_1e21_V_per_m2": 7.2, "asymmetry": 0.0, "isotope": "101Ru", "quadrupole_coupling_size_MHz": 80.1, "highest_NQR_line_MHz": 24.0}, "Ru2": {"Vzz_1e21_V_per_m2": 1.35, "asymmetry": 0.0, "isotope": "101Ru", "quadrupole_coupling_size_MHz": 15.0, "highest_NQR_line_MHz": 4.51}}}, "structure": {"cell": {"a": 7.342, "c": 4.139}, "sites": [["Y", "3f", 0.4167, 0, 0], ["Sc", "3g", 0.7503, 0, 0.5], ["Ru", "1a", 0, 0, 0], ["Ru", "2d", "1/3", "2/3", 0.5]], "relaxed_in": "r²SCAN", "starting_structure": "a calculated one from the Alexandria database"}, "ground_state": {"method": "r²SCAN", "program": "dft", "energy_above_hull_meV_per_atom": 44, "magnetic_order": "none"}, "notes_on_the_results": {"notes": ["Among the atoms of Sc, Vzz lies along 3 different directions.", "At Y, Ru1 and Ru2, a coarser mesh of k-points may change the gradient by up to a quarter, or by 0.04 × 10²¹ V/m² where it is small."]}, "run_times": {"this_property": ["r²SCAN single point with electric field gradients (9 atoms, 2,420 k-points): 19 s on 16 vCPUs (AMD EPYC).", "r²SCAN single point with electric field gradients (9 atoms, 1,215 k-points): 34 s on 4 vCPUs (AMD EPYC).", "Together these used 7.3 vCPU-minutes."]}}